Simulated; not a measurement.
{"formula": "PrAlO3", "space_group": "R-3c", "property": "relaxed structure and ground state", "method": {"name": "BEEF-vdW", "program": "VASP 6.6.1", "in_general": "The crystal is relaxed with density functional theory in VASP, a plane-wave PAW code, using BEEF-vdW, a nonlocal van der Waals functional that was trained on molecules, solids and surfaces, with spin. DFT starts from a learned potential's guess (PET-MAD or PET-OMat) where that lies near the starting structure, and from the starting structure too where the guess goes far. A few collinear magnetic orders are tried wherever a moment survives, and the relaxation keeps the starting symmetry unless such an order lowers it. All this is at 0 K, for perfectly ordered crystals, without zero-point energy, spin–orbit coupling or a Hubbard U. VASP gives the energies, forces and stresses, and our own optimiser moves the atoms and the cell, with the stress corrected for the finite cutoff.", "caveats": ["Holding 4f in the core can leave false steps in formation energy against La and Lu, which keep it in the valence. We haven't measured them in BEEF-vdW. A frozen 4f shell overstates the lanthanides' contraction. In our r²SCAN tests against measured cells, insulators' volumes were typically 2% too large with Pr or Nd and 1 to 2% too small with Dy to Tm, against 0.5% too large with Y, La or Lu.", "Our PAW files hold the 4f electrons of Pr in the core, as those of a trivalent ion, so its 4f moments and levels are left out unless a method treats that shell by name."]}, "notes": ["Pr is calculated as trivalent, with its 4f electrons held in the core, so their moment and levels are left out.", "Holding 4f in the core can leave false steps in formation energy against La and Lu, which keep it in the valence. We haven't measured them in BEEF-vdW. A frozen 4f shell overstates the lanthanides' contraction. In our r²SCAN tests against measured cells, insulators' volumes were typically 2% too large with Pr or Nd and 1 to 2% too small with Dy to Tm, against 0.5% too large with Y, La or Lu."], "values": {"volume_Å3_per_atom": 11.07, "density_g_per_cm3": 6.48, "formation_energy_eV_per_atom": -3.267, "band_gap_eV": 4.19, "least_direct_gap_eV": 4.24, "magnetic_order_without_4f_moments": "none"}, "structure": {"cell": {"a": 5.407, "c": 13.115}, "sites": [["Pr", "6a", 0, 0, 0.25], ["Al", "6b", 0, 0, 0], ["O", "18e", 0.4531, 0, 0.25]], "relaxed_in": "BEEF-vdW", "starting_structure": "a calculated one from the Materials Project", "before_relaxation": {"space_group": "R-3c", "cell": {"a": 5.348, "c": 12.972}, "sites": [["Pr", "6a", 0, 0, 0.25], ["Al", "6b", 0, 0, 0], ["O", "18e", 0.4575, 0, 0.25]]}}, "notes_on_the_results": {"notes": ["Relaxed PrAlO₃: space group R-3c, 10 atoms in the primitive cell, 11.07 Å³ per atom, 6.48 g/cm³", "Neighbours: Pr has 12 O (3 at 2.45, 6 at 2.70 and 3 at 2.96 Å) [PrO₁₂ cuboctahedron]. Al has 6 O at 1.92 Å [AlO₆ octahedron]. O has 2 Al at 1.92 Å (165° apart) and 4 Pr (1 at 2.45, 2 at 2.70 and 1 at 2.96 Å). The shortest Pr–Al distance is 3.28 Å, Pr–Pr 3.81 Å and Al–Al 3.81 Å.", "Formation energy: −3.267 eV per atom, from double hcp Pr (space group P6_3/mmc), fcc Al (space group Fm-3m) and O₂ molecules.", "Magnetism: no moments survive from a start with parallel spins. Pr's 4f moment is left out, since its 4f electrons are held in the core.", "Band gap (BEEF-vdW): 4.19 eV, indirect, from the zone-boundary point k = (0, 0.5, 1) to Γ. The least direct gap is 4.24 eV, at Γ. Here k is in the reciprocal axes of the conventional cell."]}, "run_times": {"this_calculation": ["VASP, BEEF-vdW single point, 2 runs (10 atoms): 30 s (6×6×6 k-mesh) and 35 s (50 k-points, spin-polarised, light settings) on 16 vCPUs.", "The learned potential PET-OMat, finite-difference Hessian to precondition DFT's relaxation (10 atoms): 12 s on 4 vCPUs (AMD EPYC).", "VASP, BEEF-vdW relaxation (10 atoms, 50 k-points, 3 steps): 45 s on 16 vCPUs (AMD EPYC).", "VASP, BEEF-vdW single point with band energies (10 atoms, 108 k-points, bands at 81 k-points): 44 s on 16 vCPUs (Intel Xeon).", "Together these used 42 vCPU-minutes."]}}